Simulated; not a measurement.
{"formula": "ScMo2O7F", "space_group": "P2/c", "property": "Seebeck coefficient against doping and temperature", "of": {"carriers": "holes"}, "method": {"name": "Boltzmann equation at a constant relaxation time, on HSE06's bands with spin–orbit coupling, as our own script fitted them to its levels and r²SCAN's", "program": "The DFT code and BoltzTraP2 26.3.1", "known_error": "In our only tests with gaps over 1 eV in r²SCAN, on three oxides and TiCoSb, whose gaps reach 2.2 eV, it fell short of all 14 measured coefficients, typically by a third. Our checks add no k-points between the lines that a note describes, so a value can occasionally be off by several times what they show, above all where many bands cross near an edge, as in a supercell."}, "notes": ["Each mass is that of one parabolic band with as many holes and the same conductivity or Seebeck coefficient.", "While one sign of carrier conducts, the coefficient depends on how the relaxation time changes with energy, and not on its length. The second set of values has scattering in proportion to the density of states, which in doped crystals missed measurements by more, nearly always falling short, and sometimes had the wrong sign.", "Doping only moves the Fermi level in the static crystal's bands, which is crude at 10²¹ per cm³. Phonon drag and polarons are left out, and whether the crystal can be so doped or so heated isn't calculated.", "The remaining notes are on the crystal's structure and ground state.", "The gap in r²SCAN is typically 20 to 30% too narrow, by our tests."], "caution": "Some of these results are doubtful; see the notes after them.", "values": {"net_doping_per_cm3": [1e+18, 1e+19, 1e+20, 1e+21], "seebeck_coefficient_microvolt_per_K": {"300 K": [648, 449, 253, 89], "600 K": [732, 534, 337, 155], "900 K": [785, 586, 389, 200]}, "seebeck_coefficient_with_scattering_by_density_of_states_microvolt_per_K": {"300 K": [623, 425, 228, 50], "600 K": [690, 491, 294, 108], "900 K": [735, 536, 339, 149]}, "seebeck_coefficient_by_axis_microvolt_per_K": {"best conducting": {"300 K": [652, 454, 258, 93], "600 K": [738, 540, 343, 160], "900 K": [790, 592, 394, 204]}, "second": {"300 K": [629, 431, 233, 51], "600 K": [690, 492, 294, 104], "900 K": [736, 537, 340, 150]}, "third": {"300 K": [null, null, null, 218], "600 K": [862, 663, 464, 246], "900 K": [863, 664, 464, 253]}}, "conductivity_over_relaxation_time_1e18_per_ohm_m_s": {"300 K": [0.014, 0.14, 1.4, 12], "600 K": [0.013, 0.13, 1.2, 12], "900 K": [0.011, 0.11, 1.1, 11]}, "conductivity_over_relaxation_time_by_axis_1e18_per_ohm_m_s": {"best conducting": {"300 K": [0.032, 0.32, 3.2, 30], "600 K": [0.03, 0.3, 2.9, 28], "900 K": [0.027, 0.27, 2.7, 26]}, "second": {"300 K": [0.01, 0.1, 0.97, 6.5], "600 K": [0.007, 0.07, 0.68, 5.1], "900 K": [0.005, 0.05, 0.49, 4.0]}, "third": {"300 K": [null, null, null, 0.83], "600 K": [0.00093, 0.0094, 0.098, 1.4], "900 K": [0.0014, 0.014, 0.14, 1.6]}}, "fermi_level_below_the_valence_band_top_eV": {"300 K": [-0.14, -0.08, -0.01, 0.09], "600 K": [-0.33, -0.21, -0.08, 0.07], "900 K": [-0.53, -0.36, -0.17, 0.03]}, "conductivity_mass_in_electron_masses": {"300 K": [2.0, 2.0, 2.0, 2.3], "600 K": [2.2, 2.3, 2.3, 2.4], "900 K": [2.5, 2.5, 2.5, 2.7]}, "seebeck_mass_in_electron_masses": {"300 K": [3.3, 3.3, 3.2, 3.1], "600 K": [3.2, 3.2, 3.2, 3.2], "900 K": [3.2, 3.2, 3.2, 3.2]}, "highest_power_factor_over_relaxation_time_1e10_W_per_m_K2_s": {"300 K": 11, "600 K": 28, "900 K": 42}, "doping_at_that_power_factor_per_cm3": {"300 K": 3e+20, "600 K": 1e+21, "900 K": 1e+21}, "seebeck_coefficient_at_that_power_factor_microvolt_per_K": {"300 K": 160, "600 K": 155, "900 K": 200}, "gap_of_these_bands_eV": 3.95}, "structure": {"cell": {"a": 4.054, "b": 6.325, "c": 11.219, "beta": 90.32}, "sites": [["Sc", "2e", 0, 0.2154, 0.25], ["Mo", "4g", 0.0908, 0.3185, 0.5927], ["O", "2e", 0, 0.5608, 0.25], ["O", "4g", 0.0018, 0.3458, 0.069], ["O", "4g", 0.0153, 0.0574, 0.6325], ["O", "4g", 0.4875, 0.3334, 0.9046], ["F", "2f", 0.5, 0.2138, 0.25]], "relaxed_in": "r²SCAN", "starting_structure": "a guess, made by putting other elements into another crystal's structure, and relaxing or resizing it with learned potentials"}, "ground_state": {"method": "r²SCAN", "program": "dft", "energy_above_hull_meV_per_atom": 0, "magnetic_order": "none"}, "notes_on_the_results": {"notes": ["The bands are r²SCAN's, corrected by a fit to HSE06's own levels at 38 k-points. Near the edges the fit misses a point that is left out of it by about 2 meV, on average.", "The bands have a gap of 3.95 eV, against a gap of 2.95 eV in r²SCAN with spin–orbit coupling.", "Within 0.3 eV of their top, the valence bands have maxima at the zone-boundary point k = (0.5, 0, 0) (one valley), at the zone-boundary point k = (0.5, 0, −0.5) (one valley, 0.08 eV lower), at a point near k = (0.49, 0, 0.22) (2 valleys, 0.13 eV lower) and at the zone-boundary point k = (0.5, 0, 0) (one valley, 0.21 eV lower). Here k is in the reciprocal axes of the conventional cell. Valleys with a barrier of under 15 meV between them count as one. Where two bands cross, the interpolation can make the crossing look like a valley.", "The sums count the calculated bands' states within 1.2 eV of the band edges, with BoltzTraP2's limit on the Fermi function's argument (fd._FD_XMAX) set to 60. For the second set, our script finds the mean squared velocity at each energy in bins of 0.005 meV, on up to eight randomly shifted k-meshes.", "BoltzTraP2 interpolated the bands from 981 k-points that symmetry leaves distinct, and misses further points near the edges by about 1 meV. The crystal's lattice planes lie up to 11.2 Å apart, so each k-point near a band edge was put on a line of 16 across the zone, at right angles to those planes. As a check, the sums were repeated with lines of half as many, and with a Fourier series that is smoother from one line to the next, each time with other random shifts. That changes the given tables of Seebeck coefficients and conductivities by 5% or less, with a coefficient's size taken as at least 86 μV/K and at most 500. The values along an axis are null wherever it conducts under 2% as well as the best, since the fit's errors of a few meV can exceed the bands' own dispersion along it.", "The values without an axis are for grains of all orientations side by side. In so low a symmetry the axes are the conductivity's principal ones, which are found anew at each doping and temperature. It can conduct under 5% as well along the third as it does at best, so the coefficient there is of little use.", "The highest power factor is sought among the dopings of 10¹⁷ to 10²¹ per cm³ that give the coefficient the carriers' own sign, and leave the Fermi level within 0.5 eV of the gap. At 600 and 900 K it is still rising at one of those limits."]}, "run_times": {"this_property": ["r²SCAN+SOC single point with band energies, 7 runs (22 atoms, 30 k-points): from 11 s (bands at 4 k-points) to 40 s (bands at 65 k-points) on 16 vCPUs, summing to 2.9 min.", "Gaussian-process model of a hybrid's correction to the bands, 3 runs: 2 s each on 4 vCPUs (Intel Xeon), summing to 6 s.", "HSE06+SOC single point with band energies, 4 runs (22 atoms, 18 k-points, light settings): from 55 s (bands at 9 k-points) to 94 s (bands at 6 k-points) on 32 vCPUs, summing to 4.9 min.", "r²SCAN+SOC single point with band energies, 10 runs (22 atoms, 30 k-points): from 33 s (bands at 78 k-points) to 8.1 min (bands at 79 k-points) on 16 vCPUs (Intel Xeon), summing to 21 min.", "BoltzTraP2, band interpolation and Boltzmann transport, 3 runs (22 atoms, 22 bands): from 28 s (497 irreducible k-points) to 44 s (981 irreducible k-points) on 4 vCPUs, summing to 1.9 min.", "BoltzTraP2, band interpolation and search for valleys (22 atoms, 22 bands, 200 irreducible k-points): 4 s on 4 vCPUs (Intel Xeon).", "Together these used 9.1 vCPU-hours."]}}